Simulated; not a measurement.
{"formula": "Hf2Al3Ge2", "space_group": "C2/m", "property": "plasma frequency and Fermi velocity", "method": {"name": "r²SCAN", "program": "The DFT code and BoltzTraP2 26.3.1", "known_error": "In our tests on 28 metals, its plasma frequencies missed the measured ones by 13% in the median and were mostly too high, most of all in the magnets Fe and FeSn, at 1.7 and 2.6 times the measured."}, "notes": ["BoltzTraP2 interpolated the bands from 1231 irreducible k-points. The sums over the Fermi surface are at 300 K, without spin–orbit coupling. The plasma frequency is Drude's, unscreened. All electrons are taken to have one mean free path λ, which isn't calculated. Correlations that make electrons heavier are left out."], "structure": {"cell": {"a": 9.801, "b": 3.813, "c": 6.451, "beta": 92.06}, "sites": [["Hf", "4i", 0.4204, 0, 0.2897], ["Al", "2a", 0, 0, 0], ["Al", "4i", 0.2918, 0, 0.8636], ["Ge", "4i", 0.1347, 0, 0.3916]], "relaxed_in": "r²SCAN", "starting_structure": "a calculated one from the Alexandria database"}, "values": {"plasma_frequency_eV": 3.56, "rms_fermi_velocity_1e5_m_per_s": 4.59, "resistivity_times_mean_free_path_1e-16_ohm_m2": 20.3, "lowest_plasma_frequency_eV": 2.83, "highest_plasma_frequency_eV": 4.66, "resistivity_times_mean_free_path_along_best_axis_1e-16_ohm_m2": 12.7, "resistivity_times_mean_free_path_along_worst_axis_1e-16_ohm_m2": 29.1}, "ground_state": {"method": "r²SCAN", "program": "dft", "energy_above_hull_meV_per_atom": 99, "magnetic_order": "none"}, "notes_on_the_results": {"notes": ["The plasma frequency is 4.66 eV at 28° from [101], 2.90 along b and 2.83 at 5° from [10−1], with a root mean square of 3.56. On their own k-mesh, these sums have 0.40 states per eV and atom at the Fermi level.", "The resistivity times λ is 12.7 × 10⁻¹⁶ Ω m² at 24° from the normal to the ab plane, 28.4 along b and 29.1 at 9° from [10−1], with a harmonic mean of 20.3."]}, "run_times": {"this_property": ["r²SCAN single point with band energies, 5 runs (7 atoms, 360 k-points): from 6 s (bands at 320 k-points) to 19 s (bands at 1,231 k-points) on 16 vCPUs, summing to 67 s.", "BoltzTraP2, band interpolation and Boltzmann transport, 3 runs (7 atoms, 4 bands): from 4 s (168 irreducible k-points) to 10 s (1,231 irreducible k-points) on 4 vCPUs (AMD EPYC), summing to 19 s.", "Together these used 19 vCPU-minutes."]}}